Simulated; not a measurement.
{"title": "First ligand exchange, on amorphous SiO₂ with 4.1 OH per nm²: InMe₃ binds at O–H and loses Me as CH₄", "sort": "first ligand exchange", "process": "Steps of this sort occur in a precursor's half-cycle of atomic layer deposition. These molecules and this surface are one of many combinations that were calculated for comparison, and need not be a working process.", "equation": "O–H* + InMe₃ → O–InMe₂* + CH₄", "notation": "A star marks what is bound to the surface. Me is methyl.", "surface": "amorphous SiO₂ with 4.1 OH per nm²", "molecules": ["InMe₃, trimethylindium (TMIn)", "CH₄, methane"], "series": [{"series": "on several surfaces: InMe₃ binds at X–H and loses Me as CH₄", "what_changes": "the surface", "here": "amorphous SiO₂ with 4.1 OH per nm²"}, {"series": "on amorphous SiO₂ with 4.1 OH per nm²: MMe₃ binds at O–H and loses Me as CH₄", "what_changes": "the central atom M", "here": "In"}, {"series": "on amorphous SiO₂ with 4.1 OH per nm²: InMe₃ loses one Me after another, the first as it arrives from the gas", "what_changes": "the number of ligands already lost", "here": 0}], "method": {"slab": "The slab was cut from a glass that the learned potential PET-MAD-S 1.6 quenched from the melt, and that r²SCAN+rVV10 relaxed to zero stress. Its lower part is held, and the cut bonds there are capped with H or OH. That potential chose which silanols to condense, and annealed the top, and r²SCAN+rVV10 then chose among several forms. This is one patch of 1.5 nm² of one glass, whose sites differ from each other and from other patches'. It has strained small rings, and hollows about 5 Å deep. For this record DFT relaxed all but the 34 held atoms of the slab's 101 (Si₂₉H₁₂O₆₀), in a periodic cell of 12.05 by 12.04 Å at 91° (1.45 nm²) that is 27.5 Å high. Any DFT that went into making the slab beforehand, as for its lattice constants, was done in our DFT code, another plane-wave PAW code.", "dft": "Plane-wave PAW DFT in VASP 6.6.1, with a cutoff of 500 eV, the Γ point alone, Gaussian smearing of 0.01 eV and a dipole correction. Each gas is one molecule in a box, at the same cutoff. The PAW datasets are VASP's C_GW_new, H_GW, In_d, O_GW_new and Si, whose projectors are applied in real space on slabs. Structures were converged on r²SCAN+rVV10's own forces, to 0.03 eV/Å unless a doubt says otherwise, by our optimiser, in which a learned potential only chooses the next point. Each energy is then a single point from a fresh start, with its total moment held at a whole number. Where a closed shell on a slab had orbitals that polarise easily, or a narrow gap, a start with opposed moments was tried too, and a triplet if that won, if the gap was narrow or, in r²SCAN+rVV10, if one atom had filled and empty levels close together. A molecule with a small gap was tried at other total moments. Other methods began from r²SCAN+rVV10's moments, and on a slab kept an open shell's total. The lowest state is given, and that search can miss a lower one. The values in HSE06-D3(BJ), rev-vdW-DF2 and RPBE are such single points on r²SCAN+rVV10's structures, and not those methods' own minima or saddles. RPBE has no dispersion term, so can put a state that dispersion binds, as it does a large adsorbed molecule, far too high. Short launches in RPBE start each run, seed its spins, and print the charges of r²SCAN+rVV10's orbitals, which they then hold still. Their energies and forces, of which VASP can warn, aren't used.", "search": "Paths were searched with the potential PET-MAD (PET-MAD-S 1.6, learned from r²SCAN without spin), with D3(BJ) added. From 24 choices of reacting atoms it relaxed 224 poses with the bonds half made, tried to climb from 32 of them to saddles, and drove the bonds from 20 other starts, and found 48 paths, repeats included. The choices were of these sorts: at an OH bonded to one Si, with that group's own hydrogen; at an OH bonded to one Si, with the proton of a neighbour, an OH bonded to one Si; at an OH bonded to one Si, with that group's own hydrogen, from a start that also touches an OH bonded to one Si. A second learned potential made 192 further searches for saddles and relaxed 200 poses of the adsorbed gas. The path that is given began as the second potential's proposal. 9 of the lowest paths were then tried in DFT. The record gives one that runs downhill from the gas if there is one, and otherwise the lowest, preferring those without side reactions. Each saddle has a negative curvature in DFT, and was followed down on both sides. A lower path, or another reaction altogether, may exist. Any barrier between the gas and the path's start wasn't searched for in DFT.", "clusters": "A value “on a cluster” is the slab's in HSE06-D3(BJ), plus the named method's less HSE06-D3(BJ)'s on C3H17InO3Si2, which is cut from each structure around the reacting atoms, with H on its 5 cut bonds. A gas is its own cluster. Those runs are PySCF's, all-electron and scalar-relativistic (X2C), with density fitting and no counterpoise correction. The functionals are in x2c-TZVPPall with added diffuse functions, and the VV10 and rVV10 terms are evaluated on densities that were converged without them. CCSD(T) is on restricted Hartree–Fock orbitals in x2c-TZVPPall, with a frozen core, and without the empty natural orbitals that MP2 and HSE06 hardly fill. MP2 adds those orbitals and the step to x2c-QZVPPall with diffuse functions, without extrapolating. Whatever the cluster leaves out, such as most of a molecule's binding by dispersion, stays the hybrid's. As a test of the cut, the change from r²SCAN+rVV10 to HSE06-D3(BJ) in the barrier differs by 0.12 eV between cluster and slab, or 61% of that value. In six other cases, ωB97M-V's values on a cluster lay a mean 0.07 eV (6%) from its values on the whole slab in our DFT code, mostly binding more, and 0.19 eV (25%) for one adsorption.", "zero_point_terms": "They are harmonic, from the vibrations of 16 atoms at and around the reacting bonds, with all the others held. Each is for r²SCAN+rVV10's own states, and needn't suit a method whose value is between others. DFT's are from central differences of 0.03 Å, which soften the turning of an X–H, so that a free H₂'s or HF's reads up to about 200i cm⁻¹. "}, "known_errors": ["This sort of step missed our check against measurements. Against 4 measured apparent activation energies, of silanes with silica's OH and of water with Al–CH₃, with zero-point terms added, r²SCAN+rVV10 was off by 0.27 eV on average (31% of their mean size), and too low in 2. On the same structures the error was 0.26 eV (30%) in HSE06-D3(BJ), 0.28 eV (33%) in rev-vdW-DF2, 0.48 eV (56%) in RPBE. Of 5 differences over 0.3 eV between those cases, r²SCAN+rVV10 had the right sign in 3, and was off by 0.45 eV (55%) on average. One reference was measured in supercritical CO₂, and one is our slope through two measured rates. No barrier of a metal precursor, or on a nitride, was checked. As a rough test of energies, one molecule's ligand exchanges in r²SCAN+rVV10 released this share of a whole cycle's measured heat, which includes the film's condensation: 72% for Al₂O₃. These checks, and any counts of repeated searches, are from calculations in our DFT code, another code. On our DFT code's structures for 81 cases, VASP's barriers and energies differed from that code's by a mean 0.016 eV in r²SCAN+rVV10 (1.4% of their mean size), by 0.009 eV or less in HSE06-D3(BJ) and RPBE (under 1%), and by 0.031 eV in rev-vdW-DF2 (3%). In the 38 quickest of 64 cases that were repeated whole, r²SCAN+rVV10's values differed by a median 0.013 eV (1%). But three of those searches ended with another path or site, and had values up to fourfold, or 1.5 eV, apart.", "In 97 random steps of this kind, searched with one potential, a second search with twice the tries found a path more than 0.1 eV lower, or one with no barrier, in 16, where barriers averaged 0.9 eV. Three slower ones hadn't ended, and neither search can find a mechanism that wasn't among its routes.", "In our DFT code, a finer k-mesh moved barriers and reaction energies by under 0.01 eV on average (under 1%), and by 0.17 eV at most.", "Energies are electronic ones, extrapolated to no smearing, with no zero-point, thermal or entropy terms and no spin–orbit coupling. They hold for this slab and coverage, and the slab's size wasn't varied for this case."], "reacting_bonds": {"site_and_mechanism": "at an OH bonded to one Si, with that group's own hydrogen", "bonds_to_form": ["H97–C107", "In102–O96"], "bonds_to_break": ["O96–H97", "In102–C107"]}, "outcome": "One saddle was found on the path.", "values": [{"quantity": "barrier", "definition": "The energy of the saddle less that of the adsorbed complex. The path itself starts 0.05 eV above the latter, and no barrier between those two was calculated.", "eV": {"r²SCAN+rVV10": 0.21, "CCSD(T) on a cluster": 0.34, "HSE06-D3(BJ)": 0.21, "rev-vdW-DF2": 0.13, "RPBE": 0.47, "ωB97M-V on a cluster": 0.31}, "agreement": "The slab's 3 methods with dispersion span 0.08 eV, or 38% of r²SCAN+rVV10's value.", "zero_point_term_to_add_eV": {"r²SCAN+rVV10": -0.11}}, {"quantity": "saddle's energy from the gas", "definition": "The energy of the saddle less that of the reactants apart. It's negative where the saddle lies below the gas's level.", "eV": {"r²SCAN+rVV10": -0.63, "CCSD(T) on a cluster": -0.49, "HSE06-D3(BJ)": -0.58, "rev-vdW-DF2": -0.55, "RPBE": 0.48, "ωB97M-V on a cluster": -0.52}, "agreement": "The slab's 3 methods with dispersion agree on the sign, and span 0.08 eV, or 13% of r²SCAN+rVV10's value. RPBE, without dispersion, has the opposite sign to r²SCAN+rVV10.", "zero_point_term_to_add_eV": {"r²SCAN+rVV10": -0.06}}, {"quantity": "reverse barrier", "definition": "The energy of the saddle less that of the path's end.", "eV": {"r²SCAN+rVV10": 1.41, "CCSD(T) on a cluster": 1.55, "HSE06-D3(BJ)": 1.38, "rev-vdW-DF2": 1.38, "RPBE": 1.77, "ωB97M-V on a cluster": 1.5}, "agreement": "The slab's 3 methods with dispersion span 0.03 eV, or 2% of r²SCAN+rVV10's value.", "zero_point_term_to_add_eV": {"r²SCAN+rVV10": -0.09}}, {"quantity": "adsorption energy", "definition": "The energy of the adsorbed complex less that of the reactants apart. It's negative where the gas binds, before it reacts. Only places near the reacting sites were searched.", "eV": {"r²SCAN+rVV10": -0.84, "CCSD(T) on a cluster": -0.84, "HSE06-D3(BJ)": -0.8, "rev-vdW-DF2": -0.68, "RPBE": 0.01, "ωB97M-V on a cluster": -0.83}, "agreement": "The slab's 3 methods with dispersion agree on the sign, and span 0.16 eV, or 19% of r²SCAN+rVV10's value.", "zero_point_term_to_add_eV": {"r²SCAN+rVV10": 0.05}}, {"quantity": "reaction energy", "definition": "The energy of the products apart less that of the reactants apart. It's negative where the step releases energy. The surface after was relaxed from this path's end, and may not be in its lowest form.", "eV": {"r²SCAN+rVV10": -1.94, "CCSD(T) on a cluster": -1.95, "HSE06-D3(BJ)": -1.87, "rev-vdW-DF2": -1.86, "RPBE": -1.32, "ωB97M-V on a cluster": -1.92}, "agreement": "The slab's 3 methods with dispersion agree on the sign, and span 0.08 eV, or 4% of r²SCAN+rVV10's value. RPBE, without dispersion, has the same sign as r²SCAN+rVV10.", "zero_point_term_to_add_eV": {"r²SCAN+rVV10": 0.01}}, {"quantity": "reaction energy before anything leaves", "definition": "The energy of the path's end less that of the reactants apart.", "eV": {"r²SCAN+rVV10": -2.04, "CCSD(T) on a cluster": -2.04, "HSE06-D3(BJ)": -1.96, "rev-vdW-DF2": -1.94, "RPBE": -1.29, "ωB97M-V on a cluster": -2.02}, "agreement": "The slab's 3 methods with dispersion agree on the sign, and span 0.10 eV, or 5% of r²SCAN+rVV10's value. RPBE, without dispersion, has the same sign as r²SCAN+rVV10.", "zero_point_term_to_add_eV": {"r²SCAN+rVV10": 0.04}}, {"quantity": "desorption energy of what leaves", "definition": "The energy of the products apart less that of the path's end. It includes the surface's relaxation afterwards, and no barrier to it was searched for.", "eV": {"r²SCAN+rVV10": 0.1, "CCSD(T) on a cluster": 0.1, "HSE06-D3(BJ)": 0.09, "rev-vdW-DF2": 0.08, "RPBE": -0.02, "ωB97M-V on a cluster": 0.1}, "agreement": "The slab's 3 methods with dispersion agree on the sign, and span 0.02 eV.", "zero_point_term_to_add_eV": {"r²SCAN+rVV10": -0.02}}], "rate_constants": {"about": "log₁₀ of rates in s⁻¹ over one saddle at one site, by harmonic transition-state theory. Each takes its method's energies, and r²SCAN+rVV10's quantum vibrations of the atoms that the zero-point terms cover, with those under 50 cm⁻¹ raised to that. The spread is that of the methods with dispersion. It isn't the whole error, since tunnelling, other paths, anharmonic motion and the other atoms' entropy are left out. None is given where a barrier is too low for the theory, or from a molecule that the method binds by under 3kT. They haven't been checked against measurements, and aren't rates of growth or etching.", "tables": [{"of": "From the gas over the saddle. It's for a free site and an ideal gas at 1 Torr, and holds while adsorbed molecules mostly desorb again. None is given where they would mostly fill the site.", "rates": [{"celsius": 400, "log10_per_second": {"r²SCAN+rVV10": null, "CCSD(T) on a cluster": 4.0, "HSE06-D3(BJ)": null, "rev-vdW-DF2": 4.5, "RPBE": -3.2, "ωB97M-V on a cluster": 4.2}}]}, {"of": "From the adsorbed complex over the saddle. The molecule can desorb instead, so this doesn't rank gases by how readily they react.", "rates": [{"celsius": 100, "log10_per_second": {"r²SCAN+rVV10": 11.3, "CCSD(T) on a cluster": 9.4, "HSE06-D3(BJ)": 11.2, "rev-vdW-DF2": null, "RPBE": null, "ωB97M-V on a cluster": 9.9}}, {"celsius": 200, "log10_per_second": {"r²SCAN+rVV10": 11.6, "CCSD(T) on a cluster": 10.1, "HSE06-D3(BJ)": 11.5, "rev-vdW-DF2": null, "RPBE": null, "ωB97M-V on a cluster": 10.5}}, {"celsius": 300, "log10_per_second": {"r²SCAN+rVV10": 11.8, "CCSD(T) on a cluster": 10.5, "HSE06-D3(BJ)": 11.7, "rev-vdW-DF2": null, "RPBE": null, "ωB97M-V on a cluster": 10.9}}, {"celsius": 400, "log10_per_second": {"r²SCAN+rVV10": 11.9, "CCSD(T) on a cluster": 10.9, "HSE06-D3(BJ)": 11.8, "rev-vdW-DF2": null, "RPBE": null, "ωB97M-V on a cluster": 11.1}}]}]}, "notes": ["Where two minima follow each other on the path, the saddle between them wasn't located. They can differ in conformation or in bonding.", "A separate search over sites and conformers found no product of this equation alone that lies more than 0.05 eV below this path's.", "HSE06-D3(BJ)'s exact exchange is on VASP's coarser grid (PRECFOCK = Fast). "], "states": {"about": "All of these are r²SCAN+rVV10's, unless a key names another method. An atom's number is its place in the cell, and a bonded neighbour is any atom within about 1.3 times the sum of the covalent radii, which at a saddle can be a mere contact. Energies count from the surface before the step, with any arriving gas far away. An imaginary wavenumber is from DFT's curvature along a direction that the optimiser's model gave, so its size is roughly a lower limit. Stiff vibrations are the harmonic ones above 1300 cm⁻¹, of the atoms around the reacting bonds alone. A slab's gap and edges are those of the whole thin slab at its k-points, surface states and underside included, so they aren't the material's own. Where a molecule has no bound empty level, its LUMO is a state of its box. The dipole is the whole cell's, and is positive where its positive end is on top. Bader's charges are from VASP's smooth valence density, in basins that critic2 found, and in tests lay up to 0.23 e from those of our DFT code (about 6% of Si's, and 10% of H's). ", "in_order": [{"state": "the surface before the step", "is": "a minimum", "lengths_Å": {"O96–H97": 0.97}, "stiff_vibrations_per_cm": [3604], "bonded_neighbours_Å": {"O96": "H97 0.97, Si72 1.63", "H97": "O96 0.97"}, "bader_charges_e": {"O96": -1.48, "H97": 0.69}, "gap_eV": {"r²SCAN+rVV10": 6.2, "HSE06-D3(BJ)": 7.32}, "band_edges_from_the_vacuum_eV": {"r²SCAN+rVV10": {"highest_filled": -8.14, "lowest_empty": -1.94}, "HSE06-D3(BJ)": {"highest_filled": -9.09, "lowest_empty": -1.78}}, "dipole_e_Å": -0.5}, {"state": "the arriving gas", "is": "a molecule of InC₃H₉", "lengths_Å": {"In102–C107": 2.17}, "bonded_neighbours_Å": {"In102": "C103 2.17, C107 2.17, C111 2.17", "C107": "H108 1.09, H109 1.09, H110 1.09, In102 2.17"}, "bader_charges_e": {"In102": 1.19, "C107": -0.28}, "homo_lumo_gap_eV": {"r²SCAN+rVV10": 4.72, "HSE06-D3(BJ)": 5.37}}, {"state": "the adsorbed complex", "is": "a minimum off the path, the lowest that was found with the gas whole, which may lie at another site", "energy_eV": -0.84, "lengths_Å": {"In102–C107": 2.21, "In102–O98": 2.42, "In102–Si74": 3.58}, "bonded_neighbours_Å": {"Si74": "O77 1.61, O98 1.62, O78 1.63, O63 1.64", "O98": "H99 1.00, Si74 1.62, In102 2.42", "In102": "C103 2.16, C111 2.17, C107 2.21, O98 2.42", "C107": "H108 1.09, H110 1.10, H109 1.10, In102 2.21"}, "bader_charges_e": {"Si74": 3.24, "O98": -1.51, "In102": 1.27, "C107": -0.37, "sum over the atoms from the gas": -0.01}, "gap_eV": {"r²SCAN+rVV10": 3.91, "HSE06-D3(BJ)": 4.65}, "dipole_e_Å": -0.64, "other_bonds_since_the_reactants": "O98–In102 formed"}, {"state": "the path's start", "is": "a minimum", "energy_eV": -0.79, "lengths_Å": {"H97–C107": 1.93, "In102–O96": 3.34, "O96–H97": 0.99, "In102–C107": 2.23}, "other_bonds_since_the_reactants": "O94–In102 formed"}, {"state": "the saddle", "is": "a saddle", "energy_eV": -0.63, "lengths_Å": {"H97–C107": 1.48, "In102–O96": 3.19, "O96–H97": 1.18, "In102–C107": 2.36}, "angles_deg": {"O96–H97–C107": 166, "In102–C107–H97": 73, "H97–O96–In102": 39, "C107–In102–O96": 54}, "imaginary_wavenumber_per_cm": 855, "bonded_neighbours_Å": {"O96": "H97 1.18, Si72 1.60", "H97": "O96 1.18", "In102": "C103 2.14, C111 2.15, C107 2.36, O94 2.35", "C107": "H110 1.09, H108 1.10, H109 1.10, In102 2.36"}, "bader_charges_e": {"O96": -1.48, "H97": 0.51, "In102": 1.3, "C107": -0.49}, "gap_eV": {"r²SCAN+rVV10": 4.67, "HSE06-D3(BJ)": 5.42}, "dipole_e_Å": -0.42, "other_bonds_since_the_reactants": "O94–In102 formed"}, {"state": "intermediate 1", "is": "a minimum", "energy_eV": -1.63, "lengths_Å": {"H97–C107": 1.1, "In102–O96": 3.73, "O96–H97": 2.45, "In102–C107": 3.02}, "bonded_neighbours_Å": {"O96": "Si72 1.56", "H97": "C107 1.10", "In102": "C111 2.11, C103 2.12, O94 2.26", "C107": "H110 1.09, H108 1.09, H109 1.09, H97 1.10"}, "bader_charges_e": {"O96": -1.54, "H97": 0.04, "In102": 1.32, "C107": -0.09}, "gap_eV": {"r²SCAN+rVV10": 5.16, "HSE06-D3(BJ)": 6.3}, "dipole_e_Å": -0.27, "other_bonds_since_the_reactants": "O94–In102 formed"}, {"state": "the path's end", "is": "a minimum", "energy_eV": -2.04, "lengths_Å": {"H97–C107": 1.09, "In102–O96": 2.24, "O96–H97": 3.32, "In102–C107": 3.33}, "bonded_neighbours_Å": {"O96": "Si72 1.60, In102 2.24", "H97": "C107 1.09", "In102": "C103 2.13, C111 2.13, O96 2.24, O94 2.39", "C107": "H108 1.09, H110 1.09, H97 1.09, H109 1.09"}, "bader_charges_e": {"O96": -1.51, "H97": -0.02, "In102": 1.38, "C107": 0.01}, "gap_eV": {"r²SCAN+rVV10": 5.23, "HSE06-D3(BJ)": 5.96}, "dipole_e_Å": -0.18, "other_bonds_since_the_reactants": "O94–In102 formed"}, {"state": "the surface after the step", "is": "a minimum", "lengths_Å": {"In102–O96": 2.24}, "bonded_neighbours_Å": {"O96": "Si72 1.59, In102 2.24", "In102": "C103 2.13, C111 2.13, O96 2.24, O94 2.49"}, "bader_charges_e": {"O96": -1.51, "In102": 1.37}, "gap_eV": {"r²SCAN+rVV10": 5.24, "HSE06-D3(BJ)": 5.97}, "band_edges_from_the_vacuum_eV": {"r²SCAN+rVV10": {"highest_filled": -6.94, "lowest_empty": -1.7}, "HSE06-D3(BJ)": {"highest_filled": -7.49, "lowest_empty": -1.52}}, "dipole_e_Å": -0.28, "other_bonds_since_the_reactants": "O94–In102 formed"}, {"state": "the leaving gas", "is": "a molecule of CH₄", "lengths_Å": {"H97–C107": 1.09}, "bonded_neighbours_Å": {"H97": "C107 1.09", "C107": "H97 1.09, H109 1.09, H110 1.09, H108 1.09"}, "bader_charges_e": {"H97": 0.0, "C107": 0.07}, "homo_lumo_gap_eV": {"r²SCAN+rVV10": 9.67, "HSE06-D3(BJ)": 10.15}}]}, "structures": {"about": "Positions in Å of the reacting groups and the atoms that hold them, with the vacuum along +z. The slab is periodic in its plane, so two bonded atoms may be printed a cell apart. The minima and saddles are r²SCAN+rVV10's.", "the path's start": "Si72 8.24 6.61 14.73; O94 7.16 7.67 15.33; O96 8.21 5.36 15.77; H97 7.70 5.57 16.60; In102 5.36 6.78 16.77; C103 4.61 8.65 17.57; H104 4.44 8.53 18.64; H105 3.70 8.99 17.09; H106 5.38 9.42 17.44; C107 6.74 5.83 18.25; H108 6.94 4.76 18.16; H109 6.16 5.94 19.17; H110 7.68 6.36 18.44; C111 4.65 5.52 15.15; H112 3.78 4.94 15.46; H113 4.36 6.12 14.29; H114 5.43 4.82 14.85", "the saddle": "Si72 8.24 6.55 14.73; O94 7.14 7.65 15.26; O96 8.15 5.36 15.80; H97 7.41 5.57 16.69; In102 5.32 6.71 16.42; C103 4.70 8.43 17.52; H104 4.43 8.13 18.54; H105 3.86 8.94 17.06; H106 5.55 9.13 17.58; C107 6.73 5.67 18.00; H108 7.27 4.73 18.16; H109 5.78 5.49 18.52; H110 7.24 6.46 18.56; C111 4.71 5.33 14.89; H112 3.86 4.73 15.23; H113 4.42 5.87 13.99; H114 5.54 4.66 14.65", "the path's end": "Si72 8.24 6.52 14.72; O94 7.13 7.61 15.27; O96 8.10 5.36 15.81; H97 7.39 4.00 18.74; In102 6.32 6.11 16.94; C103 7.13 7.10 18.65; H104 6.67 6.76 19.57; H105 6.97 8.18 18.54; H106 8.20 6.91 18.68; C107 6.45 3.52 19.03; H108 6.67 2.50 19.33; H109 5.78 3.48 18.17; H110 5.99 4.06 19.85; C111 4.73 5.25 15.82; H112 3.87 4.99 16.45; H113 4.41 5.97 15.06; H114 5.11 4.35 15.33"}, "run_times": ["search for the step's paths with the learned potential PET-MAD and D3(BJ) (114 atoms): 6,092 s on 16 vCPUs (AMD EPYC).", "first guesses at the step's saddles with the learned potential PET-MAD and D3(BJ) (114 atoms): 577 s on 16 vCPUs (AMD EPYC).", "searches for saddles and their ends with a learned potential, and not DFT, 3 runs (114 atoms): 28 to 159 s each on one shared H100.", "relaxations with a learned potential, and not DFT, 2 runs (109 to 114 atoms): 17 to 47 s each on one shared H100.", "checks of the proposed structures with the learned potential PET-MAD and D3(BJ), 2 runs (114 atoms): 76 to 327 s each on 8 vCPUs (AMD EPYC).", "search for the lowest product with the learned potential PET-MAD and D3(BJ) (114 atoms): 851 s on 16 vCPUs (AMD EPYC).", "single points of a molecule or a capped cluster in HSE06-D3(BJ), ωB97M-V, r²SCAN+rVV10, in a triple-zeta basis, in PySCF, 8 runs (5 to 26 atoms): 10 to 275 s each on 8 vCPUs (AMD EPYC, Intel Xeon).", "CCSD(T) of a molecule or a capped cluster in a triple-zeta basis, with MP2 in a quadruple-zeta one, in PySCF, 3 runs (5 to 13 atoms): 10 to 87 s each on 8 vCPUs (AMD EPYC, Intel Xeon).", "CCSD(T) of a molecule or a capped cluster in a triple-zeta basis, with MP2 in a quadruple-zeta one, in PySCF, 5 runs (21 to 26 atoms): 1,272 to 2,950 s each on 16 vCPUs (AMD EPYC, Intel Xeon)."]}